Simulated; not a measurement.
{"guest": "Ir", "face": "Ti(0001)", "about": "Ir in place of Ti, from the face inwards. That bears on whether it gathers at the face of a growing film of Ti, or is buried in it.", "method": "Plane-wave PAW DFT in VASP 6.6.1, with its usual datasets at 450 eV. rev-vdW-DF2 made the structures, from the proposals of the learned potential PET-MAD. RPBE, BEEF-vdW and r²SCAN+rVV10 are single points on those, with all lengths scaled to each one's own lattice. The face is an ideal one, in a small cell with no other defect, and energies are electronic unless they say otherwise. The slab is Ti42, 11.5 Å thick with its lowest 14 atoms held, in a cell of 0.51 nm² by 25 Å. Its k-mesh is 3×3 for structures and 5×5 for energies, which are extrapolated from a Gaussian smearing of 0.2 eV, and have a dipole correction. The slab's runs have no spin, and each state was tested for a magnet from one start in rev-vdW-DF2. Against rev-vdW-DF2's, lengths are +1.8% in RPBE, +0.7% in BEEF-vdW, +0.6% in r²SCAN+rVV10. The guest is counted from solid Ir, and the atom that it replaces from solid Ti.", "search": "One Ti atom was replaced in each of 3 of its planes. At each site, PET-MAD relaxed 32 starts up to 1.5 Å off the site, and DFT the lowest one or two that stayed within 2.4 Å of it and left the other atoms on theirs. Any structure in which whole planes of the film had slid was set aside, even if lower, since these values are for the unfaulted film. The guest may be lower between the atoms, on top of the face, or where a neighbour has filled the site, none of which is sought here, and nor is any barrier.", "known_errors": ["Our check against measurements, mostly quoted ones, had only lone atoms in pure metals, with no halogen and only two on a lattice site. It added the interstitials' zero-point energies. For the deepest H's energy against the enthalpy of solution in the bulk, in 14 cases (H), rev-vdW-DF2 was off by a mean 0.11 eV (24% of their mean size), and by 21% in the changes between them, which met our mark. The first figure is 42% in RPBE, 52% in BEEF-vdW and 23% in r²SCAN+rVV10. For the face's state against the deepest, beside the enthalpy of segregation, in 15 cases (C, S, Si and H), rev-vdW-DF2 was off by a mean 0.29 eV (23% of their mean size), and by 56% in the changes between them, which missed our mark. The first figure is 25% in RPBE, 25% in BEEF-vdW and 30% in r²SCAN+rVV10. Those on a lattice site were off by 0.70 eV (50%) and 0.75 eV (79%), against measurements that we had marked beforehand as weak.", "In random samples, the differences between a case's states and tops moved by a mean 0.01 eV (1% of their mean size) and at most 0.10 eV, in 174 cases, with two more k-points each way in rev-vdW-DF2. Lone atoms' formation energies then moved by a mean 0.01 eV (1% of their mean size) and at most 0.14 eV, in 171 cases. The Bader charges' grid wasn't tested.", "Our DFT code, a second code with its own datasets, differed on the energies between states and tops by a mean 0.02 eV (1% of their mean size) and at most 0.14 eV, in 122 cases, and in r²SCAN+rVV10 by a mean 0.02 eV (1% of their mean size) and at most 0.15 eV, in 122 cases. It didn't repeat the formation energies.", "On lattice sites, a larger slab moved those differences in rev-vdW-DF2 by a mean 0.11 eV (13% of their mean size) and at most 0.53 eV, in 18 cases, and the formation energies by a mean 0.09 eV (5% of their mean size) and at most 0.59 eV, in 20 cases.", "Between the atoms, a larger slab moved those differences in rev-vdW-DF2 by a mean 0.08 eV (4% of their mean size) and at most 0.37 eV, in 9 cases, and the formation energies by a mean 0.05 eV (4% of their mean size) and at most 0.20 eV, in 9 cases.", "With three times the starts, on the same potential, 1 of 119 states and 1 of 15 tops were new or over 0.05 eV lower."], "sites": [{"site_under_the_outermost_atoms_Å": 0.0, "the_guest_lies": "in the site", "formation_energy_eV": {"rev-vdW-DF2": -1.65, "RPBE": -1.74, "BEEF-vdW": -1.71, "r²SCAN+rVV10": -1.94, "range": "0.29 eV, 16% of their mean size", "signs": "agree"}, "energy_over_that_at_4.5_Å_eV": {"rev-vdW-DF2": -0.16, "RPBE": -0.39, "BEEF-vdW": -0.36, "r²SCAN+rVV10": -0.39, "range": "0.23 eV, 71% of their mean size", "signs": "agree"}, "in_rev-vdW-DF2": {"move_off_the_site_Å": 0.6, "height_over_the_clean_face's_outermost_atoms_Å": -0.36, "nearest_neighbours_Å": {"Ti": [2.51, 2.53, 2.6, 2.62, 2.66, 2.91, 2.95]}, "bader_charge_e": -2.12, "largest_move_of_a_film_atom_Å": 0.2, "it_and_its_neighbours_Å": "Ir 0.00 0.00 -0.36; Ti -0.90 1.27 -2.33; Ti 1.42 -0.74 -2.31; Ti 0.25 2.55 0.09; Ti 2.51 0.58 0.11; Ti -1.36 -1.60 -1.98; Ti -2.46 1.51 -0.01; Ti 1.85 -2.28 -0.06"}}, {"site_under_the_outermost_atoms_Å": 2.2, "the_guest_lies": "in the site", "formation_energy_eV": {"rev-vdW-DF2": -1.38, "RPBE": -1.32, "BEEF-vdW": -1.28, "r²SCAN+rVV10": -1.52, "range": "0.24 eV, 17% of their mean size", "signs": "agree"}, "energy_over_that_at_4.5_Å_eV": {"rev-vdW-DF2": 0.11, "RPBE": 0.04, "BEEF-vdW": 0.07, "r²SCAN+rVV10": 0.03, "range": "0.08 eV, of values near zero", "signs": "too near zero to tell"}, "in_rev-vdW-DF2": {"move_off_the_site_Å": 0.22, "height_over_the_clean_face's_outermost_atoms_Å": -2.37, "nearest_neighbours_Å": {"Ti": [2.54, 2.58, 2.65, 2.66, 2.69, 2.77, 2.83, 2.86, 2.92, 3.09]}, "bader_charge_e": -2.5, "largest_move_of_a_film_atom_Å": 0.4, "it_and_its_neighbours_Å": "Ir 0.00 0.00 -2.37; Ti -1.48 0.00 -0.31; Ti 1.16 0.94 -0.25; Ti -1.60 0.24 -4.46; Ti 1.10 1.14 -4.50; Ti 2.06 -1.70 -2.12; Ti -0.60 -2.70 -2.11; Ti 0.55 -1.68 -4.57; Ti 0.56 2.80 -2.21; Ti -2.14 1.98 -2.18; Ti -2.87 -1.14 -2.26"}}, {"site_under_the_outermost_atoms_Å": 4.5, "the_guest_lies": "in the site", "formation_energy_eV": {"rev-vdW-DF2": -1.49, "RPBE": -1.35, "BEEF-vdW": -1.36, "r²SCAN+rVV10": -1.55, "range": "0.20 eV, 14% of their mean size", "signs": "agree"}, "in_rev-vdW-DF2": {"move_off_the_site_Å": 0.03, "height_over_the_clean_face's_outermost_atoms_Å": -4.55, "nearest_neighbours_Å": {"Ti": [2.74, 2.75, 2.77, 2.77, 2.78, 2.78, 2.8, 2.81, 2.82, 3.01, 3.03, 3.04]}, "bader_charge_e": -2.53, "largest_move_of_a_film_atom_Å": 0.33, "it_and_its_neighbours_Å": "Ir 0.00 0.00 -4.55; Ti -0.26 1.56 -2.32; Ti -1.23 -1.02 -2.32; Ti -1.08 -1.22 -6.80; Ti 1.59 -0.31 -6.80; Ti -0.53 1.54 -6.80; Ti 2.58 1.04 -4.52; Ti 1.51 -0.57 -2.27; Ti -2.21 1.74 -4.52; Ti -0.41 -2.79 -4.52; Ti 2.23 -2.02 -4.59; Ti -2.89 -0.92 -4.60; Ti 0.63 2.97 -4.60"}}], "doubts": ["Some of these results are doubtful; see the notes after them."], "notes_on_the_results": {"doubts": ["The clean slab is 0.02 eV lower with spin in rev-vdW-DF2, with a moment of 5.1 μB. Every method's energy includes that gain, and the structure wasn't relaxed with it."]}, "run_times": ["rev-vdW-DF2 single points on a crystal at several volumes in VASP, 2 runs (1 to 2 atoms): 359 to 539 s each on 16 vCPUs (AMD EPYC).", "RPBE single points on a crystal at several volumes in VASP, 2 runs (1 to 2 atoms): 35 to 63 s each on 16 vCPUs (AMD EPYC).", "BEEF-vdW single points on a crystal at several volumes in VASP, 2 runs (1 to 2 atoms): 226 to 542 s each on 16 vCPUs (AMD EPYC, Intel Xeon).", "r²SCAN+rVV10 single points on a crystal at several volumes in VASP, 2 runs (1 to 2 atoms): 80 to 160 s each on 16 vCPUs (AMD EPYC).", "a search with the learned potential PET-MAD, 4 runs (42 atoms): 29 to 57 s each on 16 vCPUs (AMD EPYC).", "rev-vdW-DF2 relaxation of a slab in VASP, with the learned potential PET-MAD choosing the steps, 7 runs (42 atoms): 1,529 to 4,844 s each on 16 vCPUs (AMD EPYC, Intel Xeon).", "rev-vdW-DF2 single point on a slab in VASP, with Bader's charges by critic2, 5 runs (42 atoms): 1,279 to 3,262 s each on 16 vCPUs (AMD EPYC, Intel Xeon).", "RPBE, BEEF-vdW and r²SCAN+rVV10 single points on a slab in VASP, 4 runs (42 atoms): 5,188 to 7,223 s each on 16 vCPUs (AMD EPYC, Intel Xeon).", "rev-vdW-DF2 test for spin in VASP, 4 runs (42 atoms): 8,831 to 12,194 s each on 16 vCPUs (AMD EPYC, Intel Xeon)."]}